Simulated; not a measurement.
{"formula": "Sc2TeSe2", "space_group": "Immm", "property": "band gap's change with temperature", "method": {"name": "the non-adiabatic theory of Allen, Heine and Cardona, with r²SCAN's electrons and harmonic phonons from displaced atoms in a supercell", "program": "VASP 6.6.1, with our DFT code for the Born charges, the electronic permittivity and the expansion's effect on the gap; UPET 0.3.1 for the learned potentials; phonopy 4.13.0 to test the phonons; and our own scripts for the force constants, the longest polar waves, Fröhlich's estimate and the expansion", "known_error": "In our tests on tetrahedral group IV, III–V and II–VI semiconductors, 12 slopes near 300 K were typically 12% off measurement, mostly too gentle, and 15 zero-point shifts 40% off (most against the values in Miglio et al., arXiv:2011.12765), mostly too large in size, but other crystals may err far more: in LiH the method missed nearly all of the gap's measured fall from 0 to 300 K."}, "notes": ["Each shift, and each change of the cell, is from the static crystal, whose atoms are at rest. A band edge's shift is positive upward in energy. The edges' wave vectors are the ground state's, and a real or warm crystal may order its valleys otherwise. Excitons, spin–orbit coupling and the phonons' anharmonicity are left out.", "The thermal expansion is by the quasi-harmonic approximation to first order, in the learned potential PET-OMAD, on a structure that the potential relaxed and DFT didn't. Its strains are put on the cell that is given, and DFT gives their effect on the gap.", "Such potentials' expansions are typically 10 to 20% off measurement, and sometimes far more, and they often err on which axis expands more.", "The phonons were calculated in one supercell, of 60 atoms and with one wave vector for its electrons, and interpolated to a mesh of 18×18×18, with a correction for longer polar waves.", "With Te, spin–orbit coupling can change an edge and its shift.", "The vibrations are calculated without rVV10, in the cell that was relaxed with it.", "Fröhlich's binding, αħω, is what the field of the polar phonons alone would give a carrier at its band edge, and is only for comparison. Its mass is the square of the mean of √m over directions and over the edge's bands, a polar phonon's energy from the edge.", "A band edge's k is in the reciprocal vectors of the cell that is given.", "The remaining notes are on the crystal's structure and ground state.", "Without spin–orbit coupling, a narrow gap in r²SCAN+rVV10 of a compound of Sb, Te, Hg or Tl can be too wide as well as too narrow.", "With spin–orbit coupling a gap in r²SCAN+rVV10 is usually too narrow, so it needn't be nearer the real one than the gap without."], "caution": "Some of these results are doubtful; see the notes after them.", "structure": {"cell": {"a": 3.96, "b": 5.354, "c": 12.522}, "sites": [["Sc", "4i", 0, 0, 0.1687], ["Te", "2b", 0, 0.5, 0.5], ["Se", "4j", 0.5, 0, 0.3142]], "relaxed_in": "r²SCAN+rVV10", "starting_structure": "a calculated one, made by putting other elements into a structure from the Materials Project or the Crystallography Open Database and relaxing it with the learned potential PET-OMat"}, "values": {"slope_at_300_K_meV_per_K": null, "zero_point_shift_meV": null, "shift_at_300_K_meV": null, "change_from_0_to_300_K_meV": null, "band_gap_at_300_K_in_r²SCAN+rVV10_eV": null, "by_vibrations_at_a_fixed_lattice": {"slope_at_300_K_meV_per_K": -0.12, "zero_point_shift_meV": -54, "shift_at_300_K_meV": -74}, "valence_edge_at_a_fixed_lattice": {"at": "Γ", "slope_at_300_K_meV_per_K": 0.03, "zero_point_shift_meV": 17, "shift_at_300_K_meV": 23}, "conduction_edge_at_a_fixed_lattice": {"at": "a point near k = (0.31, 0, 1)", "slope_at_300_K_meV_per_K": -0.09, "zero_point_shift_meV": -38, "shift_at_300_K_meV": -50}, "frohlich_coupling": {"hole": 0.57, "electron": 0.79}, "frohlich_binding_meV": {"hole": 19, "electron": 27}, "frohlich_mass_m_e": {"hole": 0.29, "electron": 0.55}, "mean_electronic_permittivity": 9.8, "mean_static_permittivity": 20.2, "mean_polar_phonon_meV": 34, "mean_phonon_meV": 19, "rms_displacement_along_one_axis_pm": {"Sc": {"0 K": 4.8, "300 K": 9.5}, "Se": {"0 K": 4.2, "300 K": 9.2}, "Te": {"0 K": 4.5, "300 K": 13.6}}}, "ground_state": {"method": "r²SCAN+rVV10", "program": "our DFT code", "energy_above_hull_meV_per_atom": 33, "band_gap_eV": 0.9, "band_gap_with_spin_orbit_eV": 0.75, "magnetic_order": "none"}, "notes_on_the_results": {"notes": ["The expansion changes the volume by +0.49% at 0 K and +1.36% at 300 K, by which temperature it has changed a by +0.46%, b by +0.34% and c by +0.56%.", "That would move the gap by +24 meV at 0 K and +69 meV at 300 K, with a slope of +0.211 meV/K.", "A check by a second learned potential gave no usable result.", "With that expansion the gap's shifts at 0 and 300 K would be −30 and −5 meV, with a slope of +0.091 meV/K. Those totals are too unsure to be among the values, and the shifts at a fixed lattice aren't those of a real crystal.", "Halving that mesh moves the shifts at 0 and 300 K by 10 and 7 meV, and the slope by 0.02 meV/K.", "The conduction edge's shift was taken 0.04 Å⁻¹ from it, at the nearest point that the sums' meshes hold, which makes it less sure.", "In VASP's runs for the vibrations, the gap between the wave vectors of the ground state's edges is 0.92 eV before any shift."]}, "run_times": {"this_property": ["Our DFT code, r²SCAN single point (5 atoms, 200 k-points): 9 s on 4 vCPUs (AMD EPYC).", "Our DFT code, r²SCAN DFPT permittivity and Born charges with their ground state (5 atoms, 200 k-points, further k-points of its own for the field's response): 71 s on 4 vCPUs (Intel Xeon 6975P-C).", "The learned potential PET-OMAD, relaxation, and quasi-harmonic phonons in supercells (5-atom unit cell): 82 s on 4 vCPUs (AMD EPYC).", "Our DFT code, r²SCAN+rVV10 single point, 4 runs (5 atoms, 320 k-points): 6 to 12 s each on 4 vCPUs (AMD EPYC), summing to 33 s.", "Our DFT code, r²SCAN+rVV10 single point with band energies, 4 runs (5 atoms, bands at 45 k-points): from 6 s to 9 s (both of those: 72 k-points) on 4 vCPUs (AMD EPYC), summing to 29 s.", "The learned potential PET-MAD, relaxation, and quasi-harmonic phonons in supercells (5-atom unit cell): 1.9 min on 4 vCPUs (AMD EPYC).", "The learned potential PET-OMat, relaxation, and quasi-harmonic phonons in supercells (5-atom unit cell): 74 s on 4 vCPUs (AMD EPYC).", "Our DFT code, r²SCAN+rVV10 single point with band energies, 4 runs (5 atoms, 200 k-points): from 8 s to 10 s (both of those: bands at 10 k-points) on 4 vCPUs (AMD EPYC), summing to 36 s."]}}